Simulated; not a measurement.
{"formula": "Ca4As2Se", "space_group": "Fd-3m", "property": "lattice thermal conductivity", "of": {"temperature_K": 600}, "method": {"name": "the phonons' Boltzmann equation with three-phonon, four-phonon and isotope scattering, and wave-like tunnelling between branches, on forces from r²SCAN+rVV10", "program": "The DFT code, phono3py 4.13 and FourPhonon 1.3, with our own scripts for the force constants", "known_error": "In our test of r²SCAN near 300 K on 44 crystals that are bonded in three dimensions, it lay typically 13% above single crystals' measured values and 50% above polycrystals', and one in ten was off by a factor of 2."}, "notes": ["The crystal is taken as perfectly ordered, and any mixing of its elements on one kind of site, as in a solid solution, would usually lower the conductivity, and greatly if their masses differ widely.", "The conductivity is a mean over directions, for the perfect lattice as it is at 0 K, whether or not that survives to this temperature.", "The force constants were fitted to the forces in 44 randomly displaced supercells, with Born charges found by perturbation theory with r²SCAN.", "The strongest bonds set the cubic forces' share, which says little of a loosely held atom.", "The carriers' medians are weighted by the heat that each mode carries, and that of the free path needn't be the product of the other two. These medians follow whichever modes still carry the heat, so more scattering can raise them.", "Branches are counted from the lowest at each wavevector.", "The phonons' mesh has 729 wavevectors, and a listed mode's share of the heat is that of all its equivalent wavevectors together. The modes nearest Γ also stand for the longer waves that the mesh misses, so their shares, and those of the lowest frequencies, depend on the mesh.", "Tunnelling between branches is in the conductivity, and is left out of the shares of the heat and of the medians.", "Wavevectors q are in the reciprocal axes of the conventional cell.", "The remaining notes are on the crystal's structure and ground state.", "The gap in r²SCAN+rVV10 is typically 20 to 30% too narrow, by our tests."], "structure": {"origin_choice": 2, "cell": {"a": 12.198}, "sites": [["Ca", "32e", 0.2368, 0.2368, 0.2368], ["As", "16c", 0, 0, 0], ["Se", "8b", 0.375, 0.375, 0.375]], "relaxed_in": "r²SCAN+rVV10", "starting_structure": "a calculated one from the Alexandria database"}, "values": {"conductivity_W_per_m_K": 2.1, "isotopically_pure_conductivity_W_per_m_K": 2.1, "conductivity_in_100_nm_grains_W_per_m_K": 1.6, "frequency_below_which_heat_is_carried_in_100_nm_grains_cm-1": {"50%": 48, "90%": 122}, "percent_of_heat_by_the_lowest_three_branches_in_100_nm_grains": 56, "lattice_thermal_diffusivity_mm2_per_s": 1.7, "isochoric_heat_capacity_MJ_per_m3_K": 1.26, "heat_carriers": {"median_free_path_nm": 23, "median_speed_km_per_s": 2.0, "median_lifetime_ps": 10, "percent_of_heat_capacity_that_carries_half_the_heat": 1.3}, "frequency_below_which_heat_is_carried_cm-1": {"50%": 39, "90%": 112}, "percent_of_heat_by_frequency_cm-1": {"0 to 20": 12, "20 to 40": 38, "40 to 60": 18, "60 to 80": 9, "80 to 100": 9, "100 to 120": 5, "120 to 140": 3, "140 to 160": 1, "over 160": 4}, "percent_of_heat_by_branch": {"1": 18, "2": 25, "3": 23, "4": 1, "5": 6, "6": 3, "7 to 42": 23}, "modes_that_carry_the_most_heat": [{"branch": 3, "at": "q = (1/9, 1/9, 1/9)", "equivalent_wavevectors": 8, "frequency_cm-1": 24, "speed_km_per_s": 4.5, "lifetime_ps": 42, "percent_of_heat": 8.2}, {"branch": 3, "at": "q = (1/3, 1/9, 1/9)", "equivalent_wavevectors": 24, "frequency_cm-1": 43, "speed_km_per_s": 4.0, "lifetime_ps": 11, "percent_of_heat": 3.7}, {"branch": 3, "at": "q = (2/9, 0, 0)", "equivalent_wavevectors": 6, "frequency_cm-1": 25, "speed_km_per_s": 4.1, "lifetime_ps": 26, "percent_of_heat": 3.0}, {"branch": 3, "at": "q = (2/9, 2/9, 0)", "equivalent_wavevectors": 12, "frequency_cm-1": 37, "speed_km_per_s": 4.1, "lifetime_ps": 16, "percent_of_heat": 3.0}, {"branch": 2, "at": "q = (1/3, 1/9, 1/9)", "equivalent_wavevectors": 24, "frequency_cm-1": 22, "speed_km_per_s": 2.0, "lifetime_ps": 30, "percent_of_heat": 2.6}, {"branch": 1, "at": "q = (1/3, 1/9, 1/9)", "equivalent_wavevectors": 24, "frequency_cm-1": 21, "speed_km_per_s": 2.3, "lifetime_ps": 24, "percent_of_heat": 2.6}, {"branch": 1, "at": "q = (1/9, 1/9, 1/9)", "equivalent_wavevectors": 8, "frequency_cm-1": 10, "speed_km_per_s": 1.9, "lifetime_ps": 72, "percent_of_heat": 2.5}, {"branch": 2, "at": "q = (1/9, 1/9, 1/9)", "equivalent_wavevectors": 8, "frequency_cm-1": 10, "speed_km_per_s": 1.9, "lifetime_ps": 72, "percent_of_heat": 2.5}], "heat_capacity_weighted_anharmonic_linewidth_percent_of_frequency": 2.5, "cubic_forces_at_classical_thermal_displacements_percent_of_harmonic": 29, "four_phonon_percent_of_heat_carrying_phonons_scattering": 10, "tunnelling_percent_of_conductivity": 12}, "ground_state": {"method": "r²SCAN+rVV10", "program": "dft", "energy_above_hull_meV_per_atom": 128, "magnetic_order": "none"}, "notes_on_the_results": {"notes": ["The conductivity would be 10% higher without four-phonon scattering, and 2% lower in the relaxation-time approximation.", "Our own correction for the longest sound waves, which phono3py's mesh samples poorly, gives 10% of the conductivity.", "The grains' walls are taken to scatter every phonon. The conductivity in grains includes 0.25 W/(m K) of tunnelling, which was calculated again with the walls' scattering added to the modes' widths.", "Tunnelling isn't calculated again for the mean values without four-phonon scattering and with one isotope of each element, but is held at 0.25 W/(m K).", "By the fitted force constants, the lowest optical mode at Γ is 59 cm⁻¹, with 65% of its kinetic energy on As and 35% on Ca; and the lowest mode of the waves that double the cell, at L, is 37 cm⁻¹, moving the atoms mostly across the wavevector, with 43% of its kinetic energy on As, 43% on Ca and 14% on Se. Under 40 cm⁻¹ the fit can be off by tens of cm⁻¹, and can hide a weak instability. A mode can be low because its atoms are heavy, so these shares needn't show which atom is held most loosely.", "A separate calculation of its harmonic spectrum, by frozen waves, found no imaginary mode at its own wavevectors."]}, "run_times": {"this_property": ["Drawing of randomly displaced supercells: 2 s on 4 vCPUs (AMD EPYC).", "r²SCAN+rVV10 single point, 48 runs: from 6 s (42 atoms, 4 k-points) to 94 s (70 atoms, 9 k-points) on 16 vCPUs, summing to 27 min.", "r²SCAN DFPT permittivity and Born charges with their ground state (14 atoms, 4×4×4 k-mesh, further k-points of its own for the field's response): 18 s on 16 vCPUs (Intel Xeon).", "phono3py and FourPhonon, phonon Boltzmann transport with three-phonon scattering and randomly sampled four-phonon processes, after a fit of force constants to given forces (14 atoms, 729 three-phonon q-points): 2.0 min on 16 vCPUs (AMD EPYC).", "Together these used 7.8 vCPU-hours."]}}